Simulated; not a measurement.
{"molecule": "NbMe", "what": "The cross section and rate for the ionisation of methylniobium by electrons, with its polarisability, in the gas", "formula": "CH3Nb", "ligands": {"Me": "methyl"}, "about": "Each species is calculated as one molecule in vacuum, in its lowest form found. Molecules are chosen to fill series, and some have never been made.", "series": ["The ions of MMe, in the gas", "The ions of NbX, in the gas", "The ions of NbMeₙ, in the gas"], "method": {"structure": "The lowest form found of the neutral, a quintet, from starts that the learned potential OrbMol-v2 proposed. It was relaxed in ωB97X-D3(BJ), in PySCF.", "cross_section": "The binary-encounter-Bethe (BEB) model of Kim and Rudd (Phys. Rev. A 50, 3954), a formula with no fitted constant, on the binding and kinetic energies of Hartree–Fock orbitals from PySCF 2.15.1. Those are in def2-TZVP. The level with the largest share (95%) of the orbital that ωB97X-D3(BJ)'s ion lacks is moved to ωB97M-V's vertical ionisation energy, as is any that lies above that, and the others keep Hartree–Fock's energies, which are often too deep. The rates depend strongly on those levels, so they're rougher than the peak. It's the total over all the ions that a collision gives, but leaves out excitation followed by autoionisation. Orbitals of like energies are listed together. Atoms beyond Ne have that basis uncontracted, and SBKJC core potentials, after Huo and Kim (Chem. Phys. Lett. 319, 576). Ionisation from those cores is left out.", "on_G₀W₀'s_levels": "The same sum, on ωB97X-D3(BJ)'s orbitals in that basis, with their binding energies from PySCF's G₀W₀ (density-fitted, by analytic continuation), and with no level moved. Each estimates a band of the photoelectron spectrum, without spin–orbit coupling, though beyond about 20 eV a real band often breaks up into satellites. Levels that DFT puts deeper than 40 eV only keep DFT's energies, and are marked so. A level's make-up is Löwdin's, in the free atoms' orbitals. Each spin has levels of its own, which only roughly stand for the ion's multiplets.", "dipole_and_polarisability": "ωB97M-V without its VV10 term, in PySCF, with all electrons in x2c-TZVPPall and diffuse functions. The polarisability is the electronic part alone, from the dipole in small static fields."}, "checks_against_measurements": ["On 1 measured peak cross section of a transition metal's compound, BEB on Hartree–Fock's levels is off by 0.30 Å² (2.0%), but that is too few to judge. BEB on G₀W₀'s levels is off by 9.7%.", "The rates, and the cross sections away from the peak, aren't checked.", "On 23 measured first photoelectron bands of transition metals' compounds (mostly closed shells), G₀W₀ is off by a mean of 0.25 eV (2.6%) and at most 0.7 eV, which passes the limit of 5% that was set beforehand. Their deeper levels aren't checked.", "On 16 measured polarisabilities (of hydrides, halides, three metallocenes and OsO4), ωB97M-V is off by a mean of 0.31 Å³ (3.6%), which passes the limit of 6% that was set beforehand, as do its trends. It had no case like this one, so this counts as unchecked."], "doubts": ["Some of these results are doubtful; see the notes after them."], "vertical_ionisation_energy_eV": {"ωB97M-V": 6.67, "PBE0-D3(BJ)": 6.86, "r²SCAN-D4": 6.92, "B2GP-PLYP-D3(BJ)": 6.73, "CCSD(T)": 6.83}, "Hartree–Fock_orbitals_[binding_eV,kinetic_eV,electrons]": [[6.7, 14.6, 1, "moved to the ionisation energy"], [8.3, 43.3, 1], [8.5, 40.7, 1], [9.0, 43.9, 1], [10.1, 33.0, 2], [14.1, 24.8, 4], [24.0, 33.0, 2], [41.1, 46.3, 2], [42.5, 45.4, 1], [46.4, 44.7, 2], [47.0, 44.4, 1], [71.5, 31.0, 1], [75.2, 30.3, 1], [303.8, 435.9, 2]], "BEB_cross_section_Å²": {"8 eV": 0.373, "10 eV": 1.22, "12 eV": 2.34, "15 eV": 3.84, "20 eV": 6.01, "30 eV": 8.34, "50 eV": 9.68, "70 eV": 9.69, "100 eV": 9.08, "200 eV": 6.91, "500 eV": 3.95, "1000 eV": 2.37}, "its_peak": {"eV": 59, "Å²": 9.77}, "BEB_rate_coefficient_for_Maxwellian_electrons_m³_per_s": {"kT = 2 eV": {"value": 1.4e-15, "with_the_methods'_highest_and_lowest_ionisation_energies": [1.2e-15, 1.4e-15]}, "kT = 3 eV": {"value": 6.6e-15, "with_the_methods'_highest_and_lowest_ionisation_energies": [6.1e-15, 6.6e-15]}, "kT = 5 eV": {"value": 2.7e-14, "with_the_methods'_highest_and_lowest_ionisation_energies": [2.6e-14, 2.7e-14]}, "kT = 10 eV": {"value": 9.7e-14, "with_the_methods'_highest_and_lowest_ionisation_energies": [9.5e-14, 9.7e-14]}}, "on_G₀W₀'s_levels": {"G₀W₀_levels_[binding_eV,kinetic_eV,electrons,make-up]": [[6.8, 18.8, 1, "66% Nb 5s, 30% Nb 4d"], [6.8, 42.8, 1, "94% Nb 4d"], [7.2, 41.5, 2, "93% Nb 4d"], [9.3, 32.4, 1, "70% C 2p"], [9.6, 34.1, 1, "61% C 2p, 27% Nb 4d"], [13.3, 25.4, 4, "57% C 2p, 38% H 1s"], [21.1, 33.9, 2, "51% C 2s, 41% H 1s"], [37.6, 45.9, 2, "100% Nb 4p"], [38.7, 45.3, 1, "98% Nb 4p"], [40.8, 45.0, 3, "99% Nb 4p", "DFT's"], [63.9, 31.1, 1, "99% Nb 4s", "DFT's"], [65.8, 30.9, 1, "99% Nb 4s", "DFT's"], [278.1, 435.5, 2, "99% C 1s", "DFT's"]], "BEB_cross_section_Å²": {"8 eV": 0.619, "10 eV": 1.89, "12 eV": 3.19, "15 eV": 4.98, "20 eV": 7.34, "30 eV": 9.89, "50 eV": 11.3, "70 eV": 11.2, "100 eV": 10.5, "200 eV": 7.89, "500 eV": 4.47, "1000 eV": 2.67}, "its_peak": {"eV": 57, "Å²": 11.4}, "BEB_rate_coefficient_for_Maxwellian_electrons_m³_per_s": {"kT = 2 eV": 2e-15, "kT = 3 eV": 8.9e-15, "kT = 5 eV": 3.5e-14, "kT = 10 eV": 1.2e-13}, "agreement": "Its first level, at 6.81 eV, is 2% above ωB97M-V's vertical ionisation energy. Its peak is 16% above that on Hartree–Fock's levels, and its rate at kT = 3 eV is 36% above theirs."}, "in_ωB97M-V": {"dipole_moment_D": 1.85, "mean_polarisability_Å³": 14.9}, "atoms_in_ωB97X-D3(BJ)_Å": "Nb 0.000 0.000 0.000; C 0.797 -0.609 1.909; H 0.939 -1.692 2.009; H 1.797 -0.145 1.968; H 0.221 -0.243 2.768", "notes_on_the_results": {"doubts": ["In r²SCAN-D4, NbMe⁺ at the neutral's structure slid away from the electronic state that it started in."]}, "run_times": ["ωB97X-D3(BJ) relaxations of a neutral species, with its vibrations, and its single points in four functionals and with spin–orbit coupling, and its ions at that structure, its Hartree–Fock orbitals and its dipole in small fields, in PySCF (5 atoms): 413 s on 4 vCPUs (AMD EPYC).", "ωB97X-D3(BJ) single points of a neutral and its cation, with the neutral's Hartree–Fock orbitals and G0W0 levels, in PySCF (5 atoms): 18 s on 4 vCPUs (AMD EPYC)."]}